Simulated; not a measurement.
{"formula": "Ag5In2F12", "space_group": "C2/m", "property": "band gap", "method": {"name": "HSE06, without phonons or spin–orbit coupling", "program": "dft", "known_error": "We have no test on such magnets, and in our tests on 44 magnetic insulators of 3d metals HSE06 missed the measured gap by 0.7 eV on average."}, "notes": ["HSE06's band edges were sought on its k-mesh, at points where the ground state's bands lie at or near their edges, and where its own levels pointed to a narrower gap. So a place that symmetry doesn't fix is usually taken from those bands, and is only rough.", "HSE06 with spin–orbit coupling isn't set up here for magnets.", "Spin–orbit coupling, which is left out, may change this gap.", "Coordinates of k are in the reciprocal axes of the conventional cell.", "The remaining notes are on the crystal's structure and ground state.", "r²SCAN can choose the wrong magnetic order, or give one to a crystal that really has none."], "caution": "The crystal's structure or ground state is in some doubt; see the notes after the results.", "structure": {"cell": {"a": 12.411, "b": 7.518, "c": 6.513, "beta": 119.65}, "sites": [["Ag", "2a", 0, 0, 0], ["Ag", "4i", 0.2681, 0, 0.5256], ["Ag", "4i", 0.3004, 0, 0.973], ["In", "4h", 0, 0.25, 0.5], ["F", "4i", 0.0927, 0, 0.6935], ["F", "4i", 0.494, 0, 0.6878], ["F", "8j", 0.0798, 0.1879, 0.2745], ["F", "8j", 0.1885, 0.3039, 0.726]], "relaxed_in": "r²SCAN", "starting_structure": "a calculated one from the Alexandria database"}, "values": {"band_gap_eV": 1.72, "gap_type": "direct", "valence_top_at": "near k = (1, 0.4, −0.5)", "conduction_bottom_at": "near k = (1, 0.4, −0.5)", "least_direct_gap_eV": 1.72, "band_gap_with_spin_orbit_eV": null, "sizes_of_the_largest_moments_within_atomic_spheres_μB": {"Ag": 0.61}}, "ground_state": {"method": "r²SCAN", "program": "dft", "energy_above_hull_meV_per_atom": 57, "band_gap_eV": 0.31, "magnetic_order": "ferromagnetic", "kind_of_order_is_decided_in_this_method": false}, "notes_on_the_results": {"notes": ["Both edges belong to the minority spin.", "The valence bands are as high at the zone-boundary point k = (1, 0, −0.5), to within 0.01 eV.", "The conduction bands are as low at Γ, to within 0.01 eV.", "The remaining notes are on the crystal's structure and ground state.", "The magnetic order is undecided, since the lowest states are too close to rank with confidence."]}, "run_times": {"this_property": ["HSE06 single point with band energies (19 atoms, 30 k-points, bands at 5 k-points, spin-polarised): 53 s on 16 vCPUs (AMD EPYC)."]}}